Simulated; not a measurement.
{"formula": "MgNb2O6", "space_group": "Pbcn", "property": "the electronic and static permittivities, Born charges and optical vibrations at Γ", "method": {"name": "the dielectric response, starting from the crystal as relaxed in HSE06+D3", "program": "our DFT code", "run_in": "HSE06+D3", "by_quantity": ["birefringence: HSE06+D3, of the electrons alone, at long wavelengths; in size", "refractive index: HSE06+D3, of the electrons alone, at long wavelengths"], "in_general": "Perturbation theory gives the electronic permittivity and, except in most magnets, the Born charges. Where it can't take the ground state's functional, another stands in. Harmonic vibrations give the ions' part. Against measurements, r²SCAN's electronic permittivity was typically 5% off (HSE06's 2%), at worst 31% high or 66% low, and the top frequency 3%. Across 120 crystals, r²SCAN's static permittivity was typically 4% off below 20, and 21% above. Our DFT code gives the electrons' response and force constants. A repeat uses VASP. Our own scripts take slopes where runs give only forces or Berry phases, impose symmetry and sum rules, find the modes, and apply Gonze and Lee's formulas.", "caveats": ["Our DFT code calculated the response to a field and the vibrations at Γ by perturbation theory in HSE06+D3, for the relaxed crystal. The force constants come from a coarser k-mesh than usual, and are corrected by the change that r²SCAN shows between the two. The field's k-mesh was a little too coarse. So the response is corrected by two thirds of the change that r²SCAN shows from that mesh to a converged one, since HSE06's electronic permittivity changed by about that share in our tests.", "Those differ slightly, which adds to the error of any difference between the runs, and can by itself fail a check."]}, "structure": {"cell": {"a": 14.095, "b": 5.646, "c": 4.982}, "sites": [["Mg", "4c", 0, 0.166, 0.25], ["Nb", "8d", 0.1596, 0.316, 0.748], ["O", "8d", 0.0796, 0.1144, 0.5898], ["O", "8d", 0.0955, 0.3954, 0.0715], ["O", "8d", 0.2442, 0.3766, 0.4208]], "relaxed_in": "HSE06+D3", "starting_structure": "a measured one from the Crystallography Open Database"}, "values": {"electronic_permittivity": 4.3, "static_permittivity": 20.4, "refractive_index": 2.073, "birefringence": 0.17, "lowest_optical_vibration_at_Γ_in_cm⁻¹": 78, "highest_vibration_at_Γ_without_the_longitudinal_shift_in_cm⁻¹": 945, "highest_vibration_at_Γ_with_the_longitudinal_shift_in_cm⁻¹": 945}, "notes_on_the_results": {"notes": ["Our DFT code calculated the response to a field and the vibrations at Γ by perturbation theory in HSE06+D3, for the relaxed crystal. The force constants come from a coarser k-mesh than usual, and are corrected by the change that r²SCAN shows between the two. The field's k-mesh was a little too coarse. So the response is corrected by two thirds of the change that r²SCAN shows from that mesh to a converged one, since HSE06's electronic permittivity changed by about that share in our tests. Uncorrected, its mean is 4.29.", "Electronic permittivity ε∞, with the ions held: 3.99 along a, 4.20 along b and 4.71 along c, with a mean of 4.30. Well below the gap and above the vibrations, the mean gives a refractive index of 2.073, and the birefringence is 0.170.", "Born charges in e, as means over directions: Mg +2.70 (principal values +2.28, +2.40 and +3.42), Nb +5.85 (principal values +4.70, +5.86 and +6.99), O1 −2.19 (principal values −3.89, −1.39 and −1.28), O2 −2.47 (principal values −4.08, −2.14 and −1.19), O3 −2.54 (principal values −4.28, −2.42 and −0.93).", "Static permittivity, with the ions free and the cell held: 13.6 along a, 18.5 along b and 29.3 along c, with a mean of 20.4. Of the 16.2 that the ions add to the mean, 2.30 comes from the vibration at 237 cm⁻¹ (kinetic energy 62% O, 23% Nb and 15% Mg), 1.59 from that at 171 cm⁻¹ (70% Nb and 25% O) and 1.46 from that at 308 cm⁻¹ (59% O and 38% Mg). The lowest vibration that adds 0.1 or more is at 142 cm⁻¹ (88% Nb), and adds 0.80. The polar vibrations' mean frequency, weighted by what each adds and taken over inverse squares, is 249 cm⁻¹.", "Optical vibrations at Γ, without the longitudinal shift, run from 78 to 945 cm⁻¹, and number 105. The lowest one's kinetic energy is 75% Nb and 25% O, and the highest one's 86% O and 13% Nb. With the field that a long polar wave brings, the polar vibrations reach 944 cm⁻¹ at most, so the highest frequency is still the 945 of one that isn't polar."]}, "run_times": {"this_calculation": ["Our DFT code, HSE06+D3 DFPT Γ-point phonons with their ground state (36 atoms, 12 k-points): 9.7 min on 16 vCPUs (AMD EPYC).", "Our DFT code, r²SCAN DFPT Γ-point phonons with their ground state, 2 runs (36 atoms): 84 s (12 k-points) and 90 s (24 k-points) on 16 vCPUs (Intel Xeon).", "Our DFT code, HSE06 single point (36 atoms, 9 k-points): 21 s on 16 vCPUs (Intel Xeon).", "Our DFT code, HSE06 DFPT permittivity and Born charges with their ground state (36 atoms, 9 k-points): 20 min on 16 vCPUs (Intel Xeon).", "Our DFT code, r²SCAN DFPT permittivity and Born charges with their ground state (36 atoms, 9 k-points): 64 s on 16 vCPUs (AMD EPYC).", "Our DFT code, r²SCAN DFPT permittivity and Born charges with their ground state (36 atoms, 24 k-points, further k-points of its own for the field's response): 13 s on 16 vCPUs (AMD EPYC).", "Together these used 9.2 vCPU-hours."]}}